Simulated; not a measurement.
{"formula": "FeRh", "space_group": "Pm-3m", "property": "phonon spectrum", "method": {"name": "harmonic phonons by finite displacements in r²SCAN", "program": "The DFT code for the forces and phonopy 4.13 for the interpolation, with our own scripts for the force constants and sums", "known_error": "In our tests on crystals that r²SCAN makes magnetic metals, the highest optical frequency at Γ, without any longitudinal shift, was typically 4% from the measured one and at worst 19% (12 crystals), but it gave a stable ferromagnet (hcp Co) a large imaginary mode in two programs."}, "notes": ["The force constants are from frozen waves at 10 distinct wavevectors, on a superlattice that is at least 11 Å across.", "The electrons are smeared by 0.15 eV, which weakens any anomaly that comes from the Fermi surface.", "The sums over the modes are given whether or not the crystal survives to each temperature, and leave out anharmonicity, thermal expansion, the electrons' part and the spins' part.", "The k-points can move a metal's low modes far: in our tests a denser mesh raised one by half in one metal, and made a large imaginary one real in another.", "An instability that the Fermi surface causes between the calculated wavevectors could be missed, as could a weak one to a uniform strain.", "The Debye temperature is that of a Debye spectrum with the same mean frequency, and can lie far from the usual one, which rests on the sound waves.", "The dispersion's lines are in the reciprocal axes of the conventional cell, and run from Γ up to the wave that doubles the primitive cell. A point with * is interpolated, which is least sure for the lowest branches, and can make a real mode imaginary.", "The remaining notes are on the crystal's structure and ground state.", "r²SCAN can give a metal moments that are too large, or that the real one lacks, and can choose the wrong order."], "caution": "The crystal's structure or ground state is in some doubt; see the notes after the results.", "values": {"has_imaginary_modes": false, "highest_frequency_cm-1": 274, "optical_frequencies_at_gamma_cm-1": [208, 208, 208], "frequencies_at_zone_boundary_cm-1": {"M": [122, 122, 134, 178, 267, 267], "X": [128, 128, 194, 210, 210, 274], "R": [195, 195, 195, 226, 226, 226]}, "dispersion_cm-1": {"(ζ, 0, 0)": {"ζ = 0": [0, 0, 0, 208, 208, 208], "ζ = 1/8*": [46, 46, 74, 208, 208, 218], "ζ = 1/4": [87, 87, 137, 209, 209, 241], "ζ = 3/8*": [116, 116, 179, 210, 210, 264], "ζ = 1/2": [128, 128, 194, 210, 210, 274]}, "(ζ, ζ, 0)": {"ζ = 0": [0, 0, 0, 208, 208, 208], "ζ = 1/8*": [39, 63, 108, 207, 213, 220], "ζ = 1/4": [85, 113, 158, 198, 232, 239], "ζ = 3/8*": [116, 134, 143, 185, 258, 258], "ζ = 1/2": [122, 122, 134, 178, 267, 267]}, "(ζ, ζ, ζ)": {"ζ = 0": [0, 0, 0, 208, 208, 208], "ζ = 1/8*": [62, 62, 126, 209, 219, 219], "ζ = 1/4": [124, 124, 145, 228, 232, 232], "ζ = 3/8*": [154, 170, 170, 232, 232, 235], "ζ = 1/2": [195, 195, 195, 226, 226, 226]}}, "density_of_states": {"bin_width_cm-1": 20, "percent_of_modes": [0, 0, 1, 2, 3, 6, 18, 15, 4, 5, 14, 12, 16, 4]}, "mean_frequency_cm-1": 181, "mean_frequency_by_element_cm-1": {"Fe": 207, "Rh": 155}, "debye_temperature_of_the_mean_frequency_K": 347, "widest_gap_cm-1": 0, "zero_point_energy_meV_per_atom": 33.7, "vibrational_free_energy_meV_per_atom": {"50 K": 33, "100 K": 31, "200 K": 15, "298 K": -12, "600 K": -137, "1000 K": -361}, "vibrational_entropy_J_per_K_mol_atoms": {"50 K": 1.9, "100 K": 8.7, "200 K": 21.5, "298 K": 30.5, "600 K": 47.3, "1000 K": 59.9}, "isochoric_heat_capacity_J_per_K_mol_atoms": {"50 K": 5.2, "100 K": 14.7, "200 K": 21.5, "298 K": 23.3, "600 K": 24.5, "1000 K": 24.8}, "isochoric_specific_heat_at_298_K_J_per_g_K": 0.294, "mean_on_site_force_constant_N_per_m": {"Fe": 149, "Rh": 161}, "rms_displacement_along_one_axis_at_298_K_Å": {"Fe": 0.069, "Rh": 0.067}, "rms_displacement_along_one_axis_at_0_K_Å": {"Fe": 0.04, "Rh": 0.034}}, "structure": {"cell": {"a": 2.992}, "sites": [["Fe", "1a", 0, 0, 0], ["Rh", "1b", 0.5, 0.5, 0.5]], "relaxed_in": "r²SCAN", "starting_structure": "a measured one from the Crystallography Open Database"}, "ground_state": {"method": "r²SCAN", "program": "dft", "energy_above_hull_meV_per_atom": 0, "magnetic_order": "ferromagnetic"}, "notes_on_the_results": {"notes": ["The zone's boundary is listed only where a wave doubles the cell. The softest mode there has 63% of its kinetic energy on Rh and 37% on Fe.", "The spectrum has no gap wider than 6 cm⁻¹.", "The forces are those of its calculated ferromagnetic order at 0 K.", "The remaining notes are on the crystal's structure and ground state.", "The ground state leaves out spin–orbit coupling, which is strong on Rh, and can change or remove the moments, and with them the order and any gap."]}, "run_times": {"this_property": ["r²SCAN single point (2 atoms, 8,192 k-points, spin-polarised): 18 s on 4 vCPUs (Intel Xeon).", "r²SCAN single point, 11 runs (spin-polarised): from 24 s (2 atoms, 8,192 k-points) to 3.7 min (8 atoms, 2,048 k-points) on 16 vCPUs, summing to 22 min.", "phonopy, phonon spectrum and thermal properties from given force constants (2 atoms): 2 s on 4 vCPUs (AMD EPYC).", "phonopy, phonon density of states from given force constants (2 atoms): 2 s on 4 vCPUs (AMD EPYC).", "phonopy, phonon dispersion from given force constants (2 atoms): 2 s on 4 vCPUs (AMD EPYC).", "Together these used 5.8 vCPU-hours."]}}